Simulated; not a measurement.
{"material": "amorphous Ti₇₅Nb₂₀Ge₅ oxide", "family": "optical oxide films and glasses", "design": {"base": "Ti", "second": "Ge", "second_percent": 5, "third": "Nb", "third_percent": 20, "fourth": null, "fourth_percent": 0}, "nominal_atomic_percent": {"Ge": 1.61, "Nb": 6.45, "O": 67.74, "Ti": 24.19}, "method": "One cell of this glass, which learned potentials quenched from the melt and DFT then relaxed. One cell's values scatter about the glass's. Springs kept the hot anions from pairing. So fast a quench leaves more disorder than a real glass has, and the composition may really crystallise or unmix. VASP then calculated the cells in r²SCAN+rVV10 at one k-point, without spin. A cell counts as relaxed if no force is over 0.15 eV/Å. A learned potential proposes how the ions follow a strain or a field, and directions in which it slides are pinned. That can leave one cell's modulus a fifth too high. The moduli are Voigt's averages, an upper bound. Neighbours are counted within 1.32 times the cation's usual distance to its three nearest anions, and their means are over the cations. The mean bond length averages each kind of bond's median. The formation energy is from the elements' crystals and molecules, whose runs had their own cutoff and k-meshes, with no correction. The electrons' responses are plain r²SCAN's. The spectrum is of independent electrons on a finer mesh, with the empty bands raised by HSE06's shift. Tauc's line is fitted where α is 30,000 to 200,000 per cm, and no gap is given where it ends well below the cells' lowest transitions. The index is at 633 nm, from ε∞ in a finite field, with that spectrum's dispersion.", "check_against_measurements": {"summary": "Against measurements on dense films and bulk glasses of oxides and oxynitrides, this method's mean error, and its root-mean-square error in a change, were: density 1% low and 5% (45 cases); Young's modulus 18% low and 21% (29 cases); index 1% high and 3% (34 cases); dielectric constant κ 3% low and 37% (76 cases); Tauc gap 13% low and 23% (31 cases, and 1 with no value). Over amorphous materials of all sorts, they were 1% high and 2% for 50 bond lengths, and 1% high and 13% for 53 coordination numbers. No formation energy or thermal conductivity was compared.", "properties": {"density": {"bar": "met", "least_change_taken_as_resolved": "12%"}, "Young's modulus": {"bar": "missed, with an error in a change of 21% (23% among films), against a bar of 11% and 64% for predicting no change", "least_change_taken_as_resolved": "26%"}, "refractive index": {"bar": "missed, with an error in a change of 4.1% among films, against a bar of 3.5% and 19% for predicting no change", "least_change_taken_as_resolved": "7%"}, "dielectric constant κ": {"bar": "missed, with an error in a change of 37% (45% among films), against a bar of 15% and 90% for predicting no change", "least_change_taken_as_resolved": "57%"}, "Tauc gap": {"bar": "missed, with an error in a change of 23%, against a bar of 9% and 39% for predicting no change", "least_change_taken_as_resolved": "26%"}, "mean bond length": {"bar": "missed, with an error in a change of 2.7% among films, against a bar of 2% and 22% for predicting no change", "least_change_taken_as_resolved": "4%"}, "mean coordination number": {"bar": "missed, with an error in a change of 13% (15% among films), against a bar of 10% and 69% for predicting no change", "least_change_taken_as_resolved": "17%"}}}, "atoms_in_the_cell": {"Ge": 2, "Nb": 6, "O": 69, "Ti": 25}, "density_g_per_cm3": 3.739, "youngs_modulus_gpa": 85.187, "mean_coordination": 5.182, "mean_bond_length_angstrom": 1.913, "formation_energy_ev_per_atom": -3.078, "static_dielectric_constant": 20.641, "refractive_index": 2.215, "tauc_gap_ev": 4.111, "bulk_modulus_gpa": 67.778, "shear_modulus_gpa": 33.005, "electronic_dielectric_constant": 4.628, "hse06_gap_between_levels_at_gamma_ev": 4.06, "failures": [], "structure_from_the_learned_potential": {"cubic_cell_side_angstrom": 10.997, "positions_angstrom": {"Ge": [[7.009, 5.924, 5.934], [10.746, 6.462, 8.17]], "Nb": [[3.463, 10.528, 4.992], [2.518, 2.688, 4.254], [10.245, 6.231, 5.049], [8.607, 2.125, 1.792], [10.188, 2.592, 8.599], [5.492, 1.97, 3.353]], "O": [[10.142, 3.246, 1.746], [4.371, 9.05, 4.385], [9.76, 4.196, 9.474], [0.26, 9.653, 2.772], [7.061, 9.167, 5.59], [9.255, 9.628, 7.19], [6.962, 10.736, 8.497], [9.703, 5.908, 6.908], [9.581, 0.385, 1.467], [6.192, 0.12, 3.134], [3.358, 0.528, 8.576], [7.276, 0.739, 0.864], [3.423, 7.313, 1.427], [1.916, 3.31, 2.575], [7.187, 2.8, 2.758], [10.136, 8.198, 5.029], [10.4, 2.592, 6.657], [5.3, 8.32, 7.759], [6.063, 2.01, 5.068], [5.149, 0.844, 10.04], [8.37, 3.369, 5.266], [1.858, 9.62, 5.363], [5.114, 7.929, 10.213], [3.476, 4.026, 7.626], [4.67, 10.513, 6.458], [10.944, 2.193, 10.574], [6.36, 4.387, 6.578], [7.925, 3.044, 0.156], [10.597, 6.75, 3.032], [5.07, 2.33, 1.36], [7.453, 6.844, 7.382], [2.629, 1.313, 5.92], [6.223, 8.869, 1.618], [8.032, 0.814, 6.169], [3.751, 10.197, 0.661], [7.892, 8.481, 9.666], [8.137, 3.017, 8.145], [2.758, 8.855, 8.962], [2.91, 6.23, 9.914], [1.131, 8.051, 10.91], [9.279, 1.542, 3.624], [9.469, 0.888, 9.202], [10.17, 9.752, 10.03], [0.684, 1.727, 4.165], [0.98, 5.119, 0.969], [5.608, 6.78, 5.354], [7.506, 5.972, 10.048], [1.124, 2.385, 8.399], [0.994, 5.25, 8.215], [9.012, 8.391, 1.336], [10.424, 10.703, 5.151], [10.136, 6.824, 9.759], [3.153, 6.753, 7.079], [2.031, 3.946, 5.432], [3.631, 0.87, 3.632], [2.702, 2.168, 0.049], [0.978, 6.187, 5.661], [0.883, 1.01, 1.621], [5.623, 2.082, 7.581], [0.387, 8.091, 7.818], [8.56, 9.817, 3.504], [10.475, 4.456, 4.064], [5.262, 5.87, 8.592], [8.271, 6.02, 4.769], [5.992, 3.548, 9.713], [9.145, 5.72, 1.079], [0.819, 10.58, 7.64], [4.244, 3.344, 3.837], [1.433, 10.831, 10.277]], "Ti": [[6.577, 7.322, 8.854], [7.299, 2.513, 6.403], [5.155, 4.127, 8.068], [7.292, 10.212, 2.093], [4.601, 8.576, 0.801], [5.461, 8.512, 5.866], [2.2, 5.236, 6.863], [8.822, 7.17, 10.896], [2.086, 6.593, 0.417], [3.252, 0.525, 10.531], [10.72, 0.384, 10.878], [7.894, 4.158, 9.701], [1.24, 2.696, 1.002], [1.916, 1.044, 7.574], [10.063, 2.821, 4.883], [8.526, 10.263, 5.502], [8.645, 10.089, 8.823], [1.035, 9.111, 9.437], [5.317, 0.436, 8.103], [3.776, 7.36, 8.678], [6.102, 2.074, 0.008], [9.91, 8.531, 2.948], [10.797, 0.427, 3.166], [0.234, 9.451, 6.227], [10.484, 5.111, 2.042]]}}, "structure_relaxed_by_dft": {"cubic_cell_side_angstrom": 11.008, "positions_angstrom": {"Ge": [[7.044, 5.95, 5.961], [10.757, 6.441, 8.177]], "Nb": [[3.466, 10.547, 5.008], [2.502, 2.666, 4.27], [10.26, 6.211, 5.063], [8.62, 2.151, 1.79], [10.195, 2.553, 8.626], [5.493, 2.02, 3.345]], "O": [[10.172, 3.253, 1.744], [4.346, 9.041, 4.416], [9.787, 4.205, 9.443], [0.26, 9.631, 2.774], [7.048, 9.147, 5.563], [9.23, 9.637, 7.196], [6.943, 10.735, 8.503], [9.709, 5.853, 6.92], [9.504, 0.342, 1.491], [6.27, 0.192, 3.167], [3.33, 0.53, 8.552], [7.259, 0.789, 0.836], [3.474, 7.349, 1.434], [1.859, 3.279, 2.577], [7.227, 2.855, 2.743], [10.155, 8.185, 5.041], [10.438, 2.473, 6.68], [5.292, 8.346, 7.764], [6.071, 2.147, 5.05], [5.12, 0.89, 10.033], [8.439, 3.375, 5.315], [1.846, 9.659, 5.397], [5.131, 7.958, 10.205], [3.494, 4.022, 7.608], [4.678, 10.543, 6.46], [10.897, 2.159, 10.596], [6.436, 4.411, 6.645], [7.95, 3.07, 0.138], [10.594, 6.734, 3.053], [5.095, 2.395, 1.364], [7.476, 6.917, 7.386], [2.641, 1.316, 5.921], [6.271, 8.957, 1.6], [7.964, 0.799, 6.13], [3.762, 10.188, 0.615], [7.901, 8.49, 9.695], [8.172, 2.953, 8.168], [2.743, 8.891, 8.922], [2.953, 6.259, 9.929], [1.165, 8.083, 10.933], [9.303, 1.558, 3.627], [9.462, 0.841, 9.225], [10.173, 9.724, 10.041], [0.698, 1.66, 4.165], [0.995, 5.188, 0.981], [5.607, 6.754, 5.369], [7.537, 5.991, 10.043], [1.132, 2.397, 8.451], [1.033, 5.257, 8.228], [9.053, 8.374, 1.346], [10.398, 10.697, 5.17], [10.17, 6.838, 9.771], [3.173, 6.766, 7.078], [1.974, 3.91, 5.453], [3.673, 0.88, 3.644], [2.681, 2.113, 0.07], [0.979, 6.196, 5.701], [0.818, 0.961, 1.617], [5.639, 2.087, 7.577], [0.367, 8.09, 7.811], [8.602, 9.826, 3.512], [10.508, 4.447, 4.082], [5.286, 5.898, 8.592], [8.286, 6.016, 4.769], [6.022, 3.578, 9.703], [9.178, 5.711, 1.057], [0.774, 10.6, 7.664], [4.198, 3.367, 3.811], [1.395, 10.835, 10.269]], "Ti": [[6.584, 7.34, 8.875], [7.326, 2.521, 6.423], [5.169, 4.158, 8.075], [7.346, 10.287, 2.089], [4.644, 8.6, 0.799], [5.448, 8.486, 5.87], [2.214, 5.245, 6.859], [8.85, 7.174, 10.912], [2.129, 6.632, 0.423], [3.226, 0.502, 10.5], [10.685, 0.338, 10.894], [7.923, 4.178, 9.701], [1.211, 2.638, 1.018], [1.876, 1.059, 7.569], [10.107, 2.8, 4.907], [8.501, 10.254, 5.504], [8.621, 10.089, 8.832], [1.01, 9.107, 9.436], [5.304, 0.453, 8.107], [3.773, 7.408, 8.673], [6.1, 2.107, 10.995], [9.92, 8.509, 2.969], [10.772, 0.377, 3.195], [0.224, 9.454, 6.252], [10.522, 5.114, 2.039]]}}, "run_times": ["melt and quench on the learned potential PET-MAD-S 1.6 (with VASP's single points, to correct its pressure), 6 runs (99 to 103 atoms): 7,793 to 11,191 s each on 4 vCPUs (AMD EPYC).", "r²SCAN+rVV10 relaxation in VASP, 6 runs (99 to 103 atoms): 956 to 9,910 s each on 16 vCPUs (AMD EPYC, Intel Xeon).", "r²SCAN response to a field in VASP, 4 runs (99 to 103 atoms): 1,921 to 3,018 s each on 16 vCPUs (AMD EPYC, Intel Xeon).", "r²SCAN+rVV10 force constants in VASP, 4 runs (99 to 103 atoms): 1,419 to 3,666 s each on 16 vCPUs (AMD EPYC, Intel Xeon).", "r²SCAN+rVV10 elastic constants in VASP, 5 runs (99 to 103 atoms): 1,343 to 3,790 s each on 16 vCPUs (AMD EPYC).", "HSE06 levels in VASP, 4 runs (99 to 103 atoms): 202 to 295 s each on 16 vCPUs (AMD EPYC, Intel Xeon).", "r²SCAN optical spectrum in VASP, 4 runs (99 to 103 atoms): 735 to 1,474 s each on 16 vCPUs (AMD EPYC, Intel Xeon).", "r²SCAN response to a field in VASP (again, by damped steps, as the Born charges had missed their sum rule) (102 atoms): 8,177 s on 16 vCPUs (AMD EPYC).", "r²SCAN+rVV10 elastic constants in VASP, with no result: 7,487 s on 16 vCPUs (AMD EPYC)."]}